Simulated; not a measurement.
{"formula": "Cs2CoS2", "space_group": "Ibam", "property": "lattice thermal conductivity", "of": {"temperature_K": 600}, "method": {"name": "the phonons' Boltzmann equation with three-phonon, four-phonon and isotope scattering but none by spins, and wave-like tunnelling between branches, on forces from r²SCAN+rVV10", "program": "The DFT code, phono3py 4.13 and FourPhonon 1.3, with our own scripts for the force constants", "known_error": "In our tests near 300 K, some in PBEsol, crystals that were too anharmonic for this method or had imaginary modes came out at 0.3 to 4 times the measured value."}, "notes": ["The crystal is taken as perfectly ordered, and any mixing of its elements on one kind of site, as in a solid solution, would usually lower the conductivity, and greatly if their masses differ widely.", "The forces are those of the antiferromagnetic state that was calculated, at 0 K. Heat that the spins carry is left out, and so is their scattering of phonons. That scattering would lower the lattice's part, above all where the spins are disordered. In our test at 300 K, MnF₂, MnO and MnTe, and NiO and Fe₂O₃ with a U, came out at 0.7 to 1.4 times their measured conductivities, but Cr₂O₃ at 3.4 times.", "Wavevectors q are in the reciprocal axes of the conventional cell. After ≡ comes the shortest equivalent one.", "The remaining notes are on the crystal's structure and ground state.", "Without a U, the gap in r²SCAN+rVV10 of a compound with moments on an open d shell can be several times too narrow.", "r²SCAN+rVV10 can choose the wrong magnetic order, or give one to a crystal that really has none."], "caution": "Some of these results are doubtful; see the notes after them.", "values": {"conductivity_W_per_m_K": null}, "structure": {"cell": {"a": 7.165, "b": 13.72, "c": 6.248}, "sites": [["Cs", "8j", 0.163, 0.3493, 0], ["Co", "4a", 0, 0, 0.25], ["S", "8j", 0.1666, 0.0908, 0]], "relaxed_in": "r²SCAN+rVV10", "starting_structure": "a calculated one from the Materials Project"}, "ground_state": {"method": "r²SCAN+rVV10", "program": "dft", "energy_above_hull_meV_per_atom": 0, "magnetic_order": "antiferromagnetic"}, "notes_on_the_results": {"notes": ["The conductivity isn't settled, since in displacements as large as thermal motion's at 600 K the cubic forces are 36.7% of the harmonic ones, and we trust force constants of the lattice at rest only up to 30%. Its phonons' widths are on average 8.0% of their frequencies. The fitted force constants give no imaginary phonon.", "The solution itself came to 0.61 W/(m K), as a mean over directions. That and the figures below may be far off, and count as no values. In our tests, crystals that were too anharmonic mostly came out at 0.4 to 0.9 times their measured conductivities, but CuI at 4 times. The force constants were fitted to the forces in 64 randomly displaced supercells, with Born charges found by perturbation theory with PBEsol+U, on the crystal as relaxed in that, with a U of 3.32 eV on Co.", "By direction, the solution came to 0.51 W/(m K) along a, 0.30 along b and 1.02 along c.", "The heat capacity is 1.33 MJ/(m³ K). In displacements as large as classical thermal motion's, the cubic forces are 37% of the harmonic ones. The strongest bonds set that figure, which says little of a loosely held atom. Over all the modes, most of which carry little heat, the phonons' widths are on average 8.0% of their frequencies. Four-phonon collisions make 18% of the scattering of those that carry the heat.", "Half of the heat is carried by phonons below 29 cm⁻¹, and nine tenths below 119, in a spectrum that reaches 316 and whose widest gap runs from 168 to 248. Half is carried by free paths of over 6.9 nm, in modes that hold 1.6% of the heat capacity. Half is carried by phonons that are faster than 1.7 km/s, and half by those that live longer than 3.1 ps. These medians follow whichever modes still carry the heat, so more scattering can raise them. Those figures are of the mean over directions. In the worst one, half of the heat is carried by modes that hold 0.36% of the heat capacity, and the carriers' velocities have a median component that way of 1.3 km/s, and their lifetimes a median of 3.7 ps. In the best, those are 1.5%, 1.5 km/s and 2.8 ps.", "By frequency, in steps of 20 cm⁻¹ from zero, the shares of the heat are 31, 38, 10, 5, 1, 6 and 5%, with 5% above 140. By branch, counted from the lowest at each wavevector, the first 6 carry 25, 23, 22, 2, 2 and 2%, and the other 24 together 23%.", "These are the 8 modes with the largest shares of the heat on this mesh of 990 wavevectors, each with its number of equivalent wavevectors, its frequency, speed and lifetime, and their joint share: branch 3 at q = (0, 0, 1/11), ×2, 19 cm⁻¹, 3.8 km/s, 16 ps, 2.5%; branch 3 at q = (0, 1/5, 1/11), ×4, 20 cm⁻¹, 3.3 km/s, 12 ps, 2.4%; branch 3 at q = (1/9, 1/5, 1/11), ×8, 25 cm⁻¹, 3.2 km/s, 5.8 ps, 1.9%; branch 3 at q = (1/9, 0, 0), ×2, 15 cm⁻¹, 2.8 km/s, 20 ps, 1.8%; branch 3 at q = (1/9, 0, 1/11), ×4, 24 cm⁻¹, 3.4 km/s, 6.3 ps, 1.4%; branch 2 at q = (1/9, 1/5, 1/11), ×8, 16 cm⁻¹, 2.0 km/s, 8.5 ps, 1.2%; branch 2 at q = (0, 2/5, 1/11), ×4, 18 cm⁻¹, 3.4 km/s, 6.4 ps, 1.0%; branch 2 at q = (1/9, 0, 1/11), ×4, 13 cm⁻¹, 1.8 km/s, 16 ps, 1.0%. The modes nearest Γ also stand for the longer waves that the mesh misses, so their shares, and those of the lowest frequencies, depend on the mesh. The four-phonon rates are sampled at random, so the lifetime and share of a mode that is scattered mostly that way can be far off.", "It would be 21% higher without four-phonon scattering, the same with one isotope of each element, and 4% lower by relaxation times, which treat every collision as resisting the flow. Tunnelling between modes gives 21% of it, or 0.13 W/(m K), which is left out of the shares of the heat above. Our own correction for the longest sound waves, which phono3py's mesh samples poorly, gives 7% of the conductivity. In grains of 100 nm, whose walls scatter every phonon, it is 0.56 W/(m K), or 92% as much. That includes 0.13 W/(m K) of tunnelling, which was calculated again with the walls' scattering added to the modes' widths. Of the heat in those grains, tunnelling aside, half is carried below 31 cm⁻¹ and nine tenths below 123, and the lowest three branches carry 67%. With tunnelling, the conductivity within such a grain is 0.45 W/(m K) along a, 0.28 along b and 0.93 along c. Tunnelling isn't calculated again for the mean values without four-phonon scattering and with one isotope of each element, but is held at 0.13 W/(m K).", "By the fitted force constants, the lowest optical mode at Γ is 45 cm⁻¹, moving the atoms mostly along b, with 89% of its kinetic energy on Cs; and the lowest mode of the waves that double the cell, at the zone-boundary point q = (0, 0, 1) ≡ (0, 1, 0), is 7 cm⁻¹, moving the atoms mostly along a, with 58% of its kinetic energy on Cs, 23% on S and 19% on Co. Under 40 cm⁻¹ the fit can be off by tens of cm⁻¹, and can hide a weak instability. A mode can be low because its atoms are heavy, so these shares needn't show which atom is held most loosely.", "At 600 K its phonons are strongly damped. Heat then also shifts their frequencies, which is left out, and can change the value by a third or more.", "In its harmonic spectrum, by frozen waves, a mode at Γ or on the zone's boundary is too soft, beside the calculation's noise, to be sure of its frequency or that it's real."]}, "run_times": {"this_property": ["Drawing of randomly displaced supercells: 2 s on 4 vCPUs (AMD EPYC).", "r²SCAN+rVV10 single point, 68 runs (spin-polarised): from 29 s (80 atoms, 2 k-points) to 2.9 min (100 atoms, 8 k-points) on 16 vCPUs, summing to 79 min.", "PBEsol+U single point, 4 runs (20 atoms, spin-polarised): from 11 s (8 k-points, light settings) to 15 s (18 k-points) on 4 vCPUs (AMD EPYC), summing to 51 s.", "PBEsol+U single point (20 atoms, 64 k-points, spin-polarised): 11 s on 16 vCPUs (AMD EPYC).", "PBEsol+U search for the lowest filling of the orbitals, 2 runs (20 atoms, 4 k-points, spin-polarised, light settings): 13 to 25 s each on 4 vCPUs (AMD EPYC).", "PBEsol+U relaxation (20 atoms, 18 k-points, spin-polarised, 4 steps): 13 s on 16 vCPUs (AMD EPYC).", "PBEsol+U single point with band energies, 3 runs (20 atoms, 64 k-points, spin-polarised): from 18 s (bands at 17 k-points) to 30 s (bands at 50 k-points) on 16 vCPUs (AMD EPYC), summing to 76 s.", "PBEsol+U DFPT permittivity and Born charges with their ground state (20 atoms, 24 k-points, further k-points of its own for the field's response, spin-polarised): 2.0 min on 16 vCPUs (AMD EPYC).", "phono3py and FourPhonon, phonon Boltzmann transport with three-phonon scattering and randomly sampled four-phonon processes, after a fit of force constants to given forces (10 atoms, 990 three-phonon q-points): 5.1 min on 16 vCPUs (AMD EPYC).", "Together these used 24 vCPU-hours."]}}